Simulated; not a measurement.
{"formula": "Fe4Ni15Sb", "space_group": "P4/mmm", "property": "electric field gradients and quadrupole couplings", "method": {"name": "r²SCAN", "program": "our DFT code", "known_error": "In our tests on 74 crystals, none a known magnet or with a U, 83 quadrupole couplings lay typically 10% from the measured ones, but small ones can be far off, and in four salts with nearly degenerate d orbitals Fe's Mössbauer splittings were mostly 1.6 to 3 times too large."}, "notes": ["The gradients are for atoms at rest. Vzz is the tensor's principal value of largest size. A coupling is the size of eQVzz/h, for the isotope's tabulated quadrupole moment Q (Stone, IAEA, INDC(NDS)-0833, 2021). A site's number counts its element's sites in the structure's order.", "Spin–orbit coupling is left out, which can move the gradients at and beside Sb. In our tests it moved some heavy elements' by next to nothing, and Bi's in Bi₂Se₃ by over half.", "The gradients are those of the magnetic state, whose order, uneven filling of the orbitals or slight distortion can give a site a gradient or an asymmetry that the structure's symmetry forbids. Where it makes a site's atoms differ, the largest is given. An NQR line leaves out the hyperfine field of that order, which would split it.", "The remaining notes are on the crystal's structure and ground state.", "r²SCAN puts the magnetic metals Cr, Fe and Co too low in energy beside many of their compounds, so one that has been made can seem unstable, most of all where that element is among its competing phases.", "r²SCAN can give a metal moments that are too large, or that the real one lacks, and can choose the wrong order."], "caution": "Some of these results are doubtful; see the notes after them.", "structure": {"cell": {"a": 3.561, "c": 17.695}, "sites": [["Fe", "2g", 0, 0, 0.207], ["Fe", "2g", 0, 0, 0.4022], ["Ni", "1c", 0.5, 0.5, 0], ["Ni", "2e", 0, 0.5, 0.5], ["Ni", "2h", 0.5, 0.5, 0.2061], ["Ni", "2h", 0.5, 0.5, 0.4022], ["Ni", "4i", 0, 0.5, 0.1098], ["Ni", "4i", 0, 0.5, 0.3044], ["Sb", "1a", 0, 0, 0]], "relaxed_in": "r²SCAN", "starting_structure": "a calculated one from the Alexandria database"}, "values": {"sites": {"Fe1": {"Vzz_1e21_V_per_m2": -0.13, "asymmetry": 0.0}, "Fe2": {"Vzz_1e21_V_per_m2": -0.19, "asymmetry": 0.0}, "Ni1": {"Vzz_1e21_V_per_m2": -4.89, "asymmetry": 0.0, "isotope": "61Ni", "quadrupole_coupling_size_MHz": 19.2, "highest_NQR_line_MHz": 9.59}, "Ni2": {"Vzz_1e21_V_per_m2": 0.94, "asymmetry": 0.9, "isotope": "61Ni", "quadrupole_coupling_size_MHz": 3.68, "highest_NQR_line_MHz": 2.08}, "Ni3": {"Vzz_1e21_V_per_m2": 0.37, "asymmetry": 0.0, "isotope": "61Ni", "quadrupole_coupling_size_MHz": 1.46, "highest_NQR_line_MHz": 0.73}, "Ni4": {"Vzz_1e21_V_per_m2": 0.72, "asymmetry": 0.0, "isotope": "61Ni", "quadrupole_coupling_size_MHz": 2.82, "highest_NQR_line_MHz": 1.41}, "Ni5": {"Vzz_1e21_V_per_m2": -2.31, "asymmetry": 0.61, "isotope": "61Ni", "quadrupole_coupling_size_MHz": 9.03, "highest_NQR_line_MHz": 4.79}, "Ni6": {"Vzz_1e21_V_per_m2": 0.92, "asymmetry": 0.33, "isotope": "61Ni", "quadrupole_coupling_size_MHz": 3.59, "highest_NQR_line_MHz": 1.83}, "Sb": {"Vzz_1e21_V_per_m2": 6.68, "asymmetry": 0.0, "Vzz_axis": "along c", "isotope": "121Sb", "quadrupole_coupling_size_MHz": 87.7, "highest_NQR_line_MHz": 26.3}}}, "ground_state": {"method": "r²SCAN", "program": "our DFT code", "energy_above_hull_meV_per_atom": 19, "magnetic_order": "antiferromagnetic", "kind_of_order_is_decided_in_this_method": false}, "notes_on_the_results": {"notes": ["By Löwdin's projections, Sb's p orbital along the axis of Vzz holds 1.23 electrons, and the two across it 1.23 each on average. These counts move charge from anions to cations, so they compare only between sites with like neighbours, and to about 0.03 electron. In our tests an imbalance of under 0.2 electron followed the gradient poorly.", "The gradient at Ni1, Ni2, Ni3, Ni4, Ni5 and Ni6 is less sure than the known error says. In our repeats of gradients over 0.3 × 10²¹ V/m² that passed our other checks, our DFT code's and VASP's sizes differed by over a quarter at 17 of 48 sites of Ni and 12 of 44 of Ir, against 4% of all others.", "At Fe1, Fe2, Ni1, Ni2, Ni3, Ni4, Ni5 and Ni6, a coarser mesh of k-points may change the gradient by up to a quarter, or by 0.04 × 10²¹ V/m² where it is small.", "Where the asymmetry is near 1, Vzz's sign and axis say little.", "The remaining notes are on the crystal's structure and ground state.", "The magnetic order is undecided, since the lowest states are too close to rank with confidence."]}, "run_times": {"this_property": ["Our DFT code, r²SCAN single point with electric field gradients, 2 runs (40 atoms, spin-polarised): 2.2 min (128 k-points) and 4.4 min (200 k-points) on 16 vCPUs (Intel Xeon).", "Our DFT code, r²SCAN single point (40 atoms, 484 k-points, spin-polarised): 10 min on 16 vCPUs (Intel Xeon).", "Together these used 4.5 vCPU-hours."]}}